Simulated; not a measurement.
{"material": "amorphous Zr₀.₈Hf₀.₂O₂ on Si", "family": "amorphous insulators on silicon, germanium and other cubic channels", "design": {"channel": "Si", "host": "Zr", "guest": "Hf", "share": 0.2, "nitrogen": 0}, "what": "one periodic stack of amorphous Zr₀.₈Hf₀.₂O₂ and Si(001), with two interfaces", "formula": "Hf7Zr28O86Si88", "method": "A stack is periodic, with two abrupt interfaces on Si(001), and has no native oxide, interlayer, hydrogen or fixed charge. The insulator has just enough extra anions to take the electrons of the faces' cut bonds. The insulator was melted and quenched between the faces by the learned potential PET-MAD, with every mass set to 25 u, under restraints that keep the channel whole, its back bonds free of anions, the anions apart and the film unpolarised. Then r²SCAN relaxed it for up to about eight steps at one k-point, with the channel's inner planes held, and lined up the two sides by the potentials at their atoms. The insulator's edges are medians over 6 cells of the glass alone, which PET-MAD quenched and r²SCAN relaxed. They are from PBE0 with 1/ε∞ of exact exchange, in one snapshot of PET-MAD's zero-point and 300 K vibrations. The channel's edges are HSE06's at r²SCAN's lattice, with the valence edge raised as spin–orbit coupling raises r²SCAN's. The code is our DFT code, but for the channel's lattice and spin–orbit shift and the glass's ε∞, which are VASP's.", "check_against_measurements": {"summary": "This method failed its check, against internal photoemission from one group on 12 channels and photoemission from seven groups on silicon. Between channels, a change in the insulator's conduction edge over the channel's valence edge was 0.68 eV off (root mean square), where 0.5 was allowed and predicting no change gives 0.70. A change of insulator was 0.69 eV off for electrons, against 0.64, and 0.87 for holes, against 0.92. Without silica, both were about twice as far off as predicting no change. Against internal photoemission, the conduction edges of insulators other than silica lay 0.5 eV too low on silicon, on average, and 0.5 eV too high on germanium. Barriers for holes were 0.7 eV too high on average, and Al₂O₃'s and HfO₂'s on silicon 0.9 to 2.3 eV too high. Nine of the alloy channels weren't compared, SiGe among them. The channel's gap, which the barrier for electrons subtracts, is unchecked, as are the density, the permittivity and the bonds.", "properties": {}}, "caveats": ["The potential feels no long-range field, and it sets where the ions near the interface end up, and so the interface's dipole. Melting eight pairs again in r²SCAN moved their mean barriers by up to 0.7 eV, and the standard errors leave that out.", "A stack has a gap if r²SCAN gives it over 0.3 eV at its one k-point. The others are averaged in, and the mean is unsound if they are the majority.", "By our own rule, a cell is partly crystallised if its cations' strongest Bragg peak is over half a perfect crystal's. Glassy ones have 0.15 to 0.4 of it, and some lie between.", "The hybrid's gaps of these glasses can miss those of real films by about 2 eV either way. Silica's is 9.9 eV against a measured 8.9 (Afanas'ev and Stesmans, 2000)."], "why_null": "On silicon, melts by this potential put the conduction edges of Al₂O₃, AlN and ZrO₂ 0.9 to 1.7 eV below those from internal photoemission, so such melts' barriers are left null where the cations are mostly Al or mostly Zr.", "against_photoemission": "This very pair wasn't compared. In the check's ZrO₂ on Si, the insulator's conduction edge over the channel's valence edge is 0.57 eV below the median of 3 series of measurements (whose values span 1.0 eV), and the barrier for holes is 0.30 eV above the median of 3 series of measurements (whose values span 0.6 eV). This design may miss by another amount.", "this_stack": {"electron_barrier_ev": null, "hole_barrier_ev": null, "r2scan_gap_at_one_k_point_ev": 1.26}, "mean_of_all_stacks": {"electron_barrier_ev": null, "hole_barrier_ev": null, "percent_with_a_gap": 100.0}, "partly_crystallised": false, "strongest_bragg_peak_of_the_cations": 0.25, "mean_atom_of_the_channel_faces": {"bonds_to_insulator_anions": 2.062, "bonds_to_insulator_cations": 0.0, "bonds_along_the_face": 0.0, "share_with_under_four_bonds": 0.0}, "largest_force_left_ev_angstrom": 0.785, "quench_ps": 13.8, "structure_from_learned_potential": {"lattice_angstrom": [[10.88, 0.0, 0.0], [0.0, 10.88, 0.0], [0.0, 0.0, 29.695]], "sites_fractional": [["Si", 0.0248, 0.0152, 0.4577], ["Si", 0.2316, 0.2218, 0.4586], ["Si", 0.9738, 0.4667, 0.4517], ["Si", 0.2723, 0.7667, 0.4623], ["Si", 0.4844, 0.9786, 0.4566], ["Si", 0.7732, 0.261, 0.4531], ["Si", 0.5286, 0.5198, 0.4603], ["Si", 0.7401, 0.7237, 0.4612], ["Si", 0.1288, 0.3666, 0.4116], ["Si", 0.375, 0.1201, 0.4122], ["Si", 0.1314, 0.871, 0.4138], ["Si", 0.3802, 0.6252, 0.4157], ["Si", 0.6259, 0.3739, 0.4126], ["Si", 0.8822, 0.1188, 0.4105], ["Si", 0.6307, 0.8681, 0.4148], ["Si", 0.8726, 0.6202, 0.4108], ["Si", 0.0017, 0.2479, 0.365], ["Si", 0.2496, 0.9976, 0.3661], ["Si", 0.0014, 0.749, 0.3677], ["Si", 0.2521, 0.5014, 0.3685], ["Si", 0.4993, 0.2493, 0.3674], ["Si", 0.7491, 0.9973, 0.3674], ["Si", 0.5008, 0.7498, 0.3674], ["Si", 0.7471, 0.4984, 0.3652], ["Si", 0.125, 0.125, 0.3206], ["Si", 0.375, 0.375, 0.3206], ["Si", 0.125, 0.625, 0.3206], ["Si", 0.375, 0.875, 0.3206], ["Si", 0.625, 0.125, 0.3206], ["Si", 0.875, 0.375, 0.3206], ["Si", 0.625, 0.625, 0.3206], ["Si", 0.875, 0.875, 0.3206], ["Si", 0.0, 0.0, 0.2748], ["Si", 0.25, 0.25, 0.2748], ["Si", 0.0, 0.5, 0.2748], ["Si", 0.25, 0.75, 0.2748], ["Si", 0.5, 0.0, 0.2748], ["Si", 0.75, 0.25, 0.2748], ["Si", 0.5, 0.5, 0.2748], ["Si", 0.75, 0.75, 0.2748], ["Si", 0.125, 0.375, 0.229], ["Si", 0.375, 0.125, 0.229], ["Si", 0.125, 0.875, 0.229], ["Si", 0.375, 0.625, 0.229], ["Si", 0.625, 0.375, 0.229], ["Si", 0.875, 0.125, 0.229], ["Si", 0.625, 0.875, 0.229], ["Si", 0.875, 0.625, 0.229], ["Si", 0.0, 0.25, 0.1832], ["Si", 0.25, 0.0, 0.1832], ["Si", 0.0, 0.75, 0.1832], ["Si", 0.25, 0.5, 0.1832], ["Si", 0.5, 0.25, 0.1832], ["Si", 0.75, 0.0, 0.1832], ["Si", 0.5, 0.75, 0.1832], ["Si", 0.75, 0.5, 0.1832], ["Si", 0.125, 0.125, 0.1374], ["Si", 0.375, 0.375, 0.1374], ["Si", 0.125, 0.625, 0.1374], ["Si", 0.375, 0.875, 0.1374], ["Si", 0.625, 0.125, 0.1374], ["Si", 0.875, 0.375, 0.1374], ["Si", 0.625, 0.625, 0.1374], ["Si", 0.875, 0.875, 0.1374], ["Si", 0.9997, 0.0007, 0.0922], ["Si", 0.2421, 0.2579, 0.092], ["Si", 0.9953, 0.5045, 0.0886], ["Si", 0.2474, 0.7521, 0.0902], ["Si", 0.4998, 0.0004, 0.0895], ["Si", 0.7508, 0.2481, 0.0896], ["Si", 0.5021, 0.4987, 0.0916], ["Si", 0.7443, 0.7533, 0.0898], ["Si", 0.1216, 0.3822, 0.0417], ["Si", 0.3654, 0.1284, 0.0486], ["Si", 0.1199, 0.8769, 0.044], ["Si", 0.3758, 0.6249, 0.0467], ["Si", 0.6206, 0.371, 0.0434], ["Si", 0.8719, 0.1158, 0.0455], ["Si", 0.6219, 0.876, 0.0399], ["Si", 0.8636, 0.6285, 0.0418], ["Si", 0.0158, 0.2261, 0.0013], ["Si", 0.2287, 0.0243, 0.0007], ["Si", 0.9669, 0.7807, 0.9991], ["Si", 0.2736, 0.491, 0.9979], ["Si", 0.4627, 0.2697, 0.0016], ["Si", 0.7494, 0.9723, 0.9838], ["Si", 0.5091, 0.7241, 0.9957], ["Si", 0.7182, 0.5164, 0.996], ["O", 0.2154, 0.712, 0.5087], ["Zr", 0.3892, 0.8318, 0.7037], ["O", 0.003, 0.3091, 0.7361], ["O", 0.919, 0.3724, 0.855], ["O", 0.7974, 0.6242, 0.6928], ["O", 0.6527, 0.8999, 0.8288], ["O", 0.6354, 0.6804, 0.7675], ["O", 0.1234, 0.5446, 0.7639], ["O", 0.9652, 0.2496, 0.6484], ["O", 0.7174, 0.1884, 0.4959], ["O", 0.7861, 0.7336, 0.6015], ["O", 0.6969, 0.4833, 0.8316], ["O", 0.4554, 0.7549, 0.9437], ["Zr", 0.5671, 0.8342, 0.89], ["O", 0.2416, 0.7948, 0.6668], ["Zr", 0.1283, 0.3107, 0.6788], ["O", 0.2192, 0.2168, 0.7295], ["O", 0.379, 0.8744, 0.4798], ["Zr", 0.5951, 0.3392, 0.6452], ["O", 0.5556, 0.0206, 0.593], ["O", 0.8338, 0.0339, 0.748], ["Zr", 0.6259, 0.4947, 0.8947], ["O", 0.6751, 0.6811, 0.8778], ["O", 0.8744, 0.8862, 0.9752], ["Zr", 0.3148, 0.6624, 0.898], ["Zr", 0.2216, 0.8718, 0.8086], ["Zr", 0.6897, 0.1344, 0.5578], ["O", 0.3057, 0.0121, 0.8384], ["O", 0.5491, 0.0227, 0.7357], ["O", 0.3703, 0.3802, 0.984], ["O", 0.0081, 0.7447, 0.6833], ["Zr", 0.7178, 0.7694, 0.7173], ["Hf", 0.3907, 0.1444, 0.7227], ["O", 0.0179, 0.5028, 0.6783], ["Hf", 0.4912, 0.0139, 0.8082], ["O", 0.9677, 0.2727, 0.9518], ["O", 0.0316, 0.0216, 0.6856], ["Zr", 0.9971, 0.7771, 0.8913], ["O", 0.7977, 0.1375, 0.8769], ["Zr", 0.4119, 0.4857, 0.7199], ["O", 0.4952, 0.196, 0.9551], ["Zr", 0.8106, 0.0043, 0.8173], ["O", 0.2528, 0.4577, 0.6864], ["Zr", 0.3035, 0.1011, 0.8974], ["O", 0.4172, 0.4235, 0.7826], ["O", 0.5396, 0.4941, 0.6736], ["O", 0.8062, 0.7738, 0.5061], ["Zr", 0.9154, 0.6368, 0.6354], ["O", 0.8474, 0.8063, 0.7701], ["Zr", 0.968, 0.2163, 0.8895], ["O", 0.5164, 0.2602, 0.7017], ["Zr", 0.3287, 0.4032, 0.8399], ["O", 0.5615, 0.803, 0.6767], ["O", 0.4538, 0.314, 0.6028], ["Zr", 0.6485, 0.8552, 0.6164], ["O", 0.0158, 0.9686, 0.6022], ["O", 0.0948, 0.9991, 0.7811], ["O", 0.7448, 0.119, 0.9699], ["O", 0.0231, 0.719, 0.9533], ["Hf", 0.8898, 0.0622, 0.6392], ["O", 0.8778, 0.5304, 0.7778], ["O", 0.5178, 0.7857, 0.5772], ["O", 0.7482, 0.314, 0.7514], ["Zr", 0.7625, 0.6569, 0.814], ["Zr", 0.1855, 0.9968, 0.6365], ["O", 0.922, 0.1734, 0.8118], ["Hf", 0.8682, 0.3422, 0.6024], ["O", 0.8684, 0.1692, 0.5769], ["O", 0.2896, 0.2666, 0.5062], ["O", 0.348, 0.6556, 0.7263], ["O", 0.0348, 0.5263, 0.4959], ["O", 0.6332, 0.622, 0.4735], ["Zr", 0.9114, 0.8579, 0.5549], ["O", 0.5301, 0.0316, 0.5058], ["O", 0.6091, 0.6163, 0.9796], ["Zr", 0.99, 0.8908, 0.7305], ["O", 0.7959, 0.9046, 0.6726], ["Zr", 0.633, 0.1387, 0.9164], ["O", 0.351, 0.269, 0.8819], ["O", 0.2398, 0.4899, 0.5722], ["O", 0.6866, 0.3101, 0.5825], ["O", 0.3367, 0.0045, 0.6831], ["O", 0.2756, 0.9657, 0.5801], ["Hf", 0.6927, 0.1417, 0.7285], ["O", 0.1227, 0.1284, 0.8821], ["O", 0.1262, 0.1292, 0.9867], ["O", 0.1695, 0.7882, 0.8695], ["O", 0.1265, 0.1202, 0.4706], ["Hf", 0.1559, 0.6378, 0.7072], ["O", 0.746, 0.464, 0.9452], ["Zr", 0.7561, 0.3001, 0.8245], ["O", 0.8728, 0.3655, 0.4703], ["O", 0.4737, 0.4646, 0.5069], ["O", 0.4108, 0.1646, 0.7873], ["O", 0.2528, 0.5729, 0.9524], ["O", 0.2082, 0.5469, 0.8554], ["Zr", 0.3671, 0.3787, 0.5505], ["O", 0.7773, 0.9689, 0.5832], ["O", 0.9765, 0.9552, 0.504], ["O", 0.9431, 0.6447, 0.8507], ["Zr", 0.0871, 0.1933, 0.781], ["O", 0.2894, 0.9894, 0.9519], ["O", 0.5051, 0.0335, 0.8798], ["Zr", 0.0436, 0.4996, 0.8195], ["O", 0.1526, 0.3321, 0.8189], ["O", 0.4412, 0.524, 0.8824], ["Hf", 0.113, 0.5961, 0.5474], ["O", 0.6318, 0.3073, 0.8797], ["O", 0.9617, 0.4964, 0.5875], ["Zr", 0.8673, 0.4409, 0.7187], ["O", 0.0243, 0.7256, 0.5831], ["O", 0.2008, 0.1818, 0.6391], ["O", 0.9166, 0.9147, 0.8619], ["O", 0.6668, 0.9341, 0.9359], ["O", 0.1363, 0.7845, 0.7548], ["O", 0.7774, 0.4174, 0.6545], ["O", 0.7248, 0.1621, 0.6617], ["Zr", 0.4315, 0.9277, 0.553], ["O", 0.6636, 0.1346, 0.8034], ["O", 0.3768, 0.8901, 0.7704], ["O", 0.4116, 0.7857, 0.8571]]}, "structure_after_r2scan": {"lattice_angstrom": [[10.88, 0.0, 0.0], [0.0, 10.88, 0.0], [0.0, 0.0, 29.695]], "sites_fractional": [["Si", 0.0271, 0.0172, 0.4586], ["Si", 0.2318, 0.2235, 0.4592], ["Si", 0.9759, 0.4677, 0.4527], ["Si", 0.2743, 0.77, 0.4637], ["Si", 0.4846, 0.9807, 0.4588], ["Si", 0.7758, 0.2637, 0.4543], ["Si", 0.5306, 0.5231, 0.4599], ["Si", 0.7415, 0.7234, 0.4605], ["Si", 0.1293, 0.3679, 0.4122], ["Si", 0.376, 0.1213, 0.4134], ["Si", 0.1323, 0.8722, 0.4149], ["Si", 0.3805, 0.6275, 0.4165], ["Si", 0.6271, 0.3745, 0.4135], ["Si", 0.8826, 0.1198, 0.4118], ["Si", 0.6307, 0.8707, 0.4161], ["Si", 0.8748, 0.62, 0.4112], ["Si", 0.002, 0.2481, 0.3654], ["Si", 0.2505, 0.9983, 0.3665], ["Si", 0.0024, 0.7499, 0.3678], ["Si", 0.2527, 0.5023, 0.3686], ["Si", 0.5003, 0.2499, 0.3676], ["Si", 0.7499, 0.9987, 0.3677], ["Si", 0.5015, 0.7513, 0.3677], ["Si", 0.7481, 0.4985, 0.3654], ["Si", 0.125, 0.125, 0.3206], ["Si", 0.375, 0.375, 0.3206], ["Si", 0.125, 0.625, 0.3206], ["Si", 0.375, 0.875, 0.3206], ["Si", 0.625, 0.125, 0.3206], ["Si", 0.875, 0.375, 0.3206], ["Si", 0.625, 0.625, 0.3206], ["Si", 0.875, 0.875, 0.3206], ["Si", 0.0, 0.0, 0.2748], ["Si", 0.25, 0.25, 0.2748], ["Si", 0.0, 0.5, 0.2748], ["Si", 0.25, 0.75, 0.2748], ["Si", 0.5, 0.0, 0.2748], ["Si", 0.75, 0.25, 0.2748], ["Si", 0.5, 0.5, 0.2748], ["Si", 0.75, 0.75, 0.2748], ["Si", 0.125, 0.375, 0.229], ["Si", 0.375, 0.125, 0.229], ["Si", 0.125, 0.875, 0.229], ["Si", 0.375, 0.625, 0.229], ["Si", 0.625, 0.375, 0.229], ["Si", 0.875, 0.125, 0.229], ["Si", 0.625, 0.875, 0.229], ["Si", 0.875, 0.625, 0.229], ["Si", 0.0, 0.25, 0.1832], ["Si", 0.25, 0.0, 0.1832], ["Si", 0.0, 0.75, 0.1832], ["Si", 0.25, 0.5, 0.1832], ["Si", 0.5, 0.25, 0.1832], ["Si", 0.75, 0.0, 0.1832], ["Si", 0.5, 0.75, 0.1832], ["Si", 0.75, 0.5, 0.1832], ["Si", 0.125, 0.125, 0.1374], ["Si", 0.375, 0.375, 0.1374], ["Si", 0.125, 0.625, 0.1374], ["Si", 0.375, 0.875, 0.1374], ["Si", 0.625, 0.125, 0.1374], ["Si", 0.875, 0.375, 0.1374], ["Si", 0.625, 0.625, 0.1374], ["Si", 0.875, 0.875, 0.1374], ["Si", 0.997, 0.0028, 0.0914], ["Si", 0.2451, 0.2554, 0.0928], ["Si", 0.9956, 0.5052, 0.0896], ["Si", 0.2456, 0.7536, 0.0905], ["Si", 0.5008, 0.999, 0.0892], ["Si", 0.7525, 0.2468, 0.0905], ["Si", 0.5009, 0.5019, 0.0931], ["Si", 0.7424, 0.7555, 0.089], ["Si", 0.1259, 0.3827, 0.0448], ["Si", 0.3671, 0.1275, 0.0481], ["Si", 0.118, 0.878, 0.0433], ["Si", 0.3756, 0.6271, 0.0479], ["Si", 0.624, 0.3756, 0.0473], ["Si", 0.8683, 0.1159, 0.0428], ["Si", 0.6227, 0.8812, 0.0371], ["Si", 0.8637, 0.6271, 0.0423], ["Si", 0.0179, 0.2341, 0.0045], ["Si", 0.2245, 0.029, 0.0008], ["Si", 0.9661, 0.7769, 0.9992], ["Si", 0.2782, 0.4859, 0.0016], ["Si", 0.4735, 0.273, 0.0059], ["Si", 0.7622, 0.9826, 0.9823], ["Si", 0.5083, 0.7257, 0.997], ["Si", 0.7162, 0.5167, 0.9974], ["O", 0.2168, 0.7155, 0.5103], ["Zr", 0.3961, 0.8306, 0.7103], ["O", 0.9964, 0.3404, 0.7515], ["O", 0.9191, 0.3315, 0.8528], ["O", 0.8107, 0.6422, 0.6957], ["O", 0.626, 0.911, 0.8299], ["O", 0.6494, 0.6938, 0.7694], ["O", 0.1239, 0.5712, 0.7686], ["O", 0.9717, 0.2464, 0.6546], ["O", 0.7217, 0.1921, 0.498], ["O", 0.7906, 0.7287, 0.6019], ["O", 0.7075, 0.4842, 0.835], ["O", 0.4503, 0.7526, 0.9456], ["Zr", 0.5526, 0.8403, 0.8905], ["O", 0.2621, 0.7763, 0.6624], ["Zr", 0.1176, 0.3103, 0.6924], ["O", 0.1728, 0.1897, 0.7424], ["O", 0.3786, 0.8787, 0.4825], ["Zr", 0.6003, 0.3402, 0.6457], ["O", 0.558, 0.0236, 0.5956], ["O", 0.7482, 0.9886, 0.7443], ["Zr", 0.6226, 0.4939, 0.8948], ["O", 0.6603, 0.6848, 0.8782], ["O", 0.8732, 0.8779, 0.9726], ["Zr", 0.3037, 0.649, 0.9009], ["Zr", 0.2375, 0.852, 0.8144], ["Zr", 0.6927, 0.1348, 0.5591], ["O", 0.2865, 0.0173, 0.8362], ["O", 0.5052, 0.0354, 0.7308], ["O", 0.3771, 0.3776, 0.9866], ["O", 0.032, 0.7459, 0.6833], ["Zr", 0.7258, 0.7952, 0.7206], ["Hf", 0.348, 0.1512, 0.7158], ["O", 0.0253, 0.5019, 0.6829], ["Hf", 0.4704, 0.0375, 0.8056], ["O", 0.9703, 0.2948, 0.9567], ["O", 0.0258, 0.0096, 0.6906], ["Zr", 0.9827, 0.7645, 0.8926], ["O", 0.7792, 0.1327, 0.8664], ["Zr", 0.4307, 0.4751, 0.724], ["O", 0.535, 0.2049, 0.9626], ["Zr", 0.7898, 0.9888, 0.8136], ["O", 0.2585, 0.4443, 0.7001], ["Zr", 0.2736, 0.0988, 0.8959], ["O", 0.4348, 0.4347, 0.789], ["O", 0.5534, 0.4945, 0.676], ["O", 0.8115, 0.7696, 0.5055], ["Zr", 0.9211, 0.6384, 0.6379], ["O", 0.8675, 0.8088, 0.7733], ["Zr", 0.9317, 0.2003, 0.9029], ["O", 0.499, 0.2669, 0.7016], ["Zr", 0.33, 0.3939, 0.8413], ["O", 0.5659, 0.8152, 0.6797], ["O", 0.4641, 0.3181, 0.6015], ["Zr", 0.6526, 0.8526, 0.6162], ["O", 0.0136, 0.9609, 0.6061], ["O", 0.0807, 0.9753, 0.7923], ["O", 0.7919, 0.1096, 0.9494], ["O", 0.0225, 0.7107, 0.9544], ["Hf", 0.8914, 0.0573, 0.6425], ["O", 0.8749, 0.5375, 0.7804], ["O", 0.5146, 0.7906, 0.5781], ["O", 0.7324, 0.3227, 0.7495], ["Zr", 0.7681, 0.6609, 0.8178], ["Zr", 0.1776, 0.9403, 0.6429], ["O", 0.8877, 0.1466, 0.7931], ["Hf", 0.8777, 0.3408, 0.606], ["O", 0.8707, 0.1643, 0.5828], ["O", 0.2899, 0.2701, 0.5069], ["O", 0.3648, 0.6483, 0.726], ["O", 0.0375, 0.5263, 0.4973], ["O", 0.6343, 0.6244, 0.4748], ["Zr", 0.9121, 0.8534, 0.554], ["O", 0.5301, 0.0351, 0.5081], ["O", 0.6098, 0.6189, 0.9828], ["Zr", 0.0169, 0.879, 0.7377], ["O", 0.7952, 0.9053, 0.6655], ["Zr", 0.6243, 0.1345, 0.9121], ["O", 0.3396, 0.2605, 0.8874], ["O", 0.2469, 0.4945, 0.5735], ["O", 0.6987, 0.3125, 0.5847], ["O", 0.2938, 0.983, 0.6963], ["O", 0.2814, 0.972, 0.5909], ["Hf", 0.6551, 0.1475, 0.7281], ["O", 0.0858, 0.1297, 0.8758], ["O", 0.1212, 0.1329, 0.9844], ["O", 0.1561, 0.7812, 0.8725], ["O", 0.1266, 0.1232, 0.4731], ["Hf", 0.1729, 0.6272, 0.7085], ["O", 0.7399, 0.4628, 0.9463], ["Zr", 0.749, 0.2937, 0.8209], ["O", 0.8748, 0.3678, 0.4721], ["O", 0.476, 0.4689, 0.507], ["O", 0.381, 0.1815, 0.7834], ["O", 0.246, 0.5635, 0.9559], ["O", 0.2098, 0.5375, 0.8563], ["Zr", 0.3715, 0.3824, 0.5502], ["O", 0.7745, 0.9636, 0.5782], ["O", 0.9808, 0.9567, 0.5055], ["O", 0.9433, 0.6204, 0.8559], ["Zr", 0.0678, 0.1764, 0.7977], ["O", 0.2826, 0.9939, 0.9513], ["O", 0.4825, 0.0398, 0.8805], ["Zr", 0.0402, 0.4838, 0.8164], ["O", 0.1591, 0.3317, 0.8206], ["O", 0.4365, 0.5174, 0.886], ["Hf", 0.1169, 0.596, 0.5485], ["O", 0.6241, 0.3063, 0.8773], ["O", 0.971, 0.4953, 0.5909], ["Zr", 0.8608, 0.45, 0.722], ["O", 0.0306, 0.7263, 0.5847], ["O", 0.2372, 0.1979, 0.6621], ["O", 0.8697, 0.8783, 0.8617], ["O", 0.6511, 0.9436, 0.9377], ["O", 0.1786, 0.7927, 0.751], ["O", 0.7874, 0.4256, 0.6554], ["O", 0.7203, 0.168, 0.6645], ["Zr", 0.4304, 0.935, 0.5566], ["O", 0.6345, 0.1441, 0.7994], ["O", 0.3954, 0.8773, 0.7781], ["O", 0.3895, 0.7841, 0.8609]]}, "definitions": "The barrier for holes is the channel's valence edge less the insulator's, and that for electrons is the insulator's conduction edge less the channel's. By our own rule, the glass's valence edge passes over one filled level for every 20 anions, which in oxides usually puts it 0.2 to 0.7 eV under the highest, and with nitrogen can put it further. Its conduction edge passes over up to as many empty levels that are spread over fewer than ten atoms.", "run_times": ["r²SCAN and HSE06 on the channel's crystal in our DFT code (8 atoms): 26 s on 16 vCPUs (Intel Xeon).", "melt, quench and vibrations of the glass with PET-MAD, 6 runs (105 atoms): 776 to 2,480 s each on 4 vCPUs (AMD EPYC, Intel Xeon).", "r²SCAN relaxation of the glass in our DFT code, 6 runs (105 atoms): 126 to 591 s each on 16 vCPUs (AMD EPYC, Intel Xeon).", "levels of the glass in our DFT code, once with HSE06 and twice with dielectric-dependent PBE0, 6 runs (105 atoms): 230 to 538 s each on 16 vCPUs (AMD EPYC, Intel Xeon).", "melt and quench of the insulator on the channel with PET-MAD, 10 runs (209 atoms): 1,009 to 3,048 s each on 16 vCPUs (AMD EPYC).", "r²SCAN relaxation of the stack in our DFT code, 10 runs (209 atoms): 122 to 432 s each on 16 vCPUs (AMD EPYC, Intel Xeon)."]}